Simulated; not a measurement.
{"formula": "Pt4CuZn", "space_group": "P4/mmm", "property": "orbital make-up of the electronic states", "method": {"name": "r²SCAN, with Löwdin's projections of the states", "program": "our DFT code", "known_error": "In our tests on 61 crystals, our DFT code and VASP agreed within 0.05 eV on a centre and 1 point on a share nine times in ten, but another choice of orbitals often changes a share by 10 to 60% of itself, and typically moves a centre by 0.1 eV, or by 0.3 for an early metal's d and 0.7 for a metal's p."}, "notes": ["Our DFT code projects the states on free atoms' orbitals, made orthogonal by Löwdin's method, and our own script averages over energy, so counts and shares are approximate.", "A shell's centre is the mean energy of the middle 80% of its filled states, over all its element's atoms, and its marks are the means around their 10% and 90% points. Its count includes its share of the bonds, so a formally empty shell has one too.", "In our tests against measurement (in arXiv:1505.05245 and arXiv:2007.11150), r²SCAN put the d states of Zn and Cd 1.6 to 3.2 eV too high.", "Energies are from the Fermi level, and states are counted down to −12 eV, or −17 for Zn 3d. A shell may have gaps between its marks, so its centre is a mean and needn't be a level. Weight in a distant band can pull a mark far out, and the centre too.", "Densities of states are of both spins, and are converged to about 5%, except beside narrow peaks and in dips. Those at the Fermi level are averaged over about 0.1 eV, so beside a steep edge they take in its tail.", "The rest of the states lies in shells that aren't named, such as most elements' outer s, or in no orbital, as between the atoms. Most metals' empty p shells aren't projected on, so their neighbours' counts and shares take in part of that weight.", "These states are calculated without spin–orbit coupling, which would split Pt 5d."], "structure": {"cell": {"a": 2.764, "c": 11.229}, "sites": [["Pt", "2g", 0, 0, 0.3395], ["Pt", "2h", 0.5, 0.5, 0.1574], ["Cu", "1a", 0, 0, 0], ["Zn", "1d", 0.5, 0.5, 0.5]], "relaxed_in": "r²SCAN", "starting_structure": "a calculated one from the Alexandria database"}, "values": {"filled_shells": {"Pt 5d": {"electrons_per_atom": 9.1, "centre_eV": -3.11, "lower_mark_eV": -5.7, "upper_mark_eV": -0.6}, "Cu 3d": {"electrons_per_atom": 9.7, "centre_eV": -2.36, "lower_mark_eV": -4.2, "upper_mark_eV": -0.9}, "Zn 3d": {"electrons_per_atom": 10.0, "centre_eV": -7.24, "lower_mark_eV": -7.7, "upper_mark_eV": -6.0}}, "states_at_the_fermi_level_per_eV_per_atom": 0.62, "mean_states_per_eV_per_atom_in_ranges_from_the_fermi_level": {"−1.5 to 0 eV": 1.32, "−0.3 to 0 eV": 1.17, "0 to 0.3 eV": 0.45, "0 to 1.5 eV": 0.34}, "shares_at_the_fermi_level_percent": {"Pt 5d": 74, "Cu 3d": 11, "the rest": 15}, "states_at_the_fermi_level_per_eV_per_atom_of_its_element": {"Pt 5d": 0.68, "Cu 3d": 0.42, "Zn 3d": 0.013}}, "ground_state": {"method": "r²SCAN", "program": "our DFT code", "energy_above_hull_meV_per_atom": 36, "magnetic_order": "none"}, "notes_on_the_results": {"notes": ["Within 1.5 eV of the Fermi level the density of states, per eV and atom and averaged over about 0.1 eV, is highest (1.53) at −1.10 eV. Within 1.5 eV of the Fermi level it is lowest (0.25) at the upper end of that range."]}, "run_times": {"this_property": ["Our DFT code, r²SCAN single point with density of states (6 atoms, 676 k-points, 3,456-point k-mesh for the density of states): 42 s on 4 vCPUs (AMD EPYC)."]}}